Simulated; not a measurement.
{"formula": "SmAsO4", "space_group": "I4_1/a", "property": "lattice thermal conductivity", "of": {"temperature_K": 300}, "method": {"name": "the phonons' Boltzmann equation with three-phonon, four-phonon and isotope scattering, and wave-like tunnelling between branches, on forces from r²SCAN", "program": "Our DFT code, phono3py 4.13 and FourPhonon 1.3, with our own scripts for the force constants", "known_error": "In our test of r²SCAN near 300 K on 44 crystals that are bonded in three dimensions, it lay typically 13% above single crystals' measured values and 50% above polycrystals', and one in ten was off by a factor of 2."}, "notes": ["The crystal is taken as perfectly ordered, and any mixing of its elements on one kind of site, as in a solid solution, would usually lower the conductivity, and greatly if their masses differ widely.", "The conductivity is a mean over directions, for the perfect lattice as it is at 0 K, whether or not that survives to this temperature.", "The force constants were fitted to the forces in 118 randomly displaced supercells, with Born charges found by perturbation theory in our DFT code with r²SCAN.", "The strongest bonds set the cubic forces' share, which says little of a loosely held atom.", "The carriers' medians are weighted by the heat that each mode carries, and that of the free path needn't be the product of the other two. These medians follow whichever modes still carry the heat, so more scattering can raise them.", "Branches are counted from the lowest at each wavevector.", "The phonons' mesh has 810 wavevectors, and a listed mode's share of the heat is that of all its equivalent wavevectors together. The modes nearest Γ also stand for the longer waves that the mesh misses, so their shares, and those of the lowest frequencies, depend on the mesh.", "Tunnelling between branches is in the conductivity, and is left out of the shares of the heat and of the medians.", "The 4f levels of Sm, which scatter phonons and hold heat in a real crystal, are left out.", "Wavevectors q are in the reciprocal axes of the conventional cell.", "Our tests of these vibrations against measurement had no crystal with a partly filled 4f shell in the core.", "The remaining notes are on the crystal's structure and ground state.", "Sm is calculated as trivalent, with its 4f electrons held in the core, so their moment and levels are left out. Its PAW file is pslibrary's, regenerated with an added f projector that was set by agreement with VASP.", "Sm's empty 4f level may really lie below the conduction band, and narrow the gap.", "The gap in r²SCAN is usually too narrow, unless a real 4f level lies inside it."], "structure": {"origin_choice": 2, "cell": {"a": 5.071, "c": 11.456}, "sites": [["Sm", "4a", 0, 0.25, 0.125], ["As", "4b", 0, 0.25, 0.625], ["O", "16f", 0.1395, 0.0023, 0.703]], "relaxed_in": "r²SCAN", "starting_structure": "a calculated one from the Materials Project"}, "values": {"conductivity_W_per_m_K": 8.9, "conductivity_by_axis_W_per_m_K": {"a": 9.9, "b": 9.9, "c": 7.1}, "isotopically_pure_conductivity_W_per_m_K": 9.1, "conductivity_in_100_nm_grains_W_per_m_K": 5.7, "conductivity_by_axis_within_one_100_nm_grain_W_per_m_K": {"a": 6.2, "b": 6.2, "c": 4.6}, "frequency_below_which_heat_is_carried_in_100_nm_grains_cm-1": {"50%": 90, "90%": 253}, "percent_of_heat_by_the_lowest_three_branches_in_100_nm_grains": 64, "lattice_thermal_diffusivity_mm2_per_s": 3.6, "isochoric_heat_capacity_MJ_per_m3_K": 2.48, "heat_carriers": {"median_free_path_nm": 47, "median_speed_km_per_s": 3.1, "median_lifetime_ps": 11, "percent_of_heat_capacity_that_carries_half_the_heat": 1.1}, "frequency_below_which_heat_is_carried_cm-1": {"50%": 67, "90%": 192}, "percent_of_heat_by_frequency_cm-1": {"0 to 50": 33, "50 to 100": 38, "100 to 150": 14, "150 to 200": 5, "200 to 250": 3, "250 to 300": 2, "over 300": 5}, "percent_of_heat_by_branch": {"1": 27, "2": 25, "3": 24, "4": 3, "5": 4, "6": 4, "7 to 36": 13}, "modes_that_carry_the_most_heat": [{"branch": 3, "at": "q = (1/9, 0, 0)", "equivalent_wavevectors": 4, "frequency_cm-1": 46, "speed_km_per_s": 6.3, "lifetime_ps": 44, "percent_of_heat": 5.7}, {"branch": 2, "at": "q = (1/9, 0, 0)", "equivalent_wavevectors": 4, "frequency_cm-1": 26, "speed_km_per_s": 4.4, "lifetime_ps": 71, "percent_of_heat": 4.5}, {"branch": 3, "at": "q = (1/9, 0, 1/5)", "equivalent_wavevectors": 8, "frequency_cm-1": 57, "speed_km_per_s": 5.9, "lifetime_ps": 20, "percent_of_heat": 3.6}, {"branch": 1, "at": "q = (1/9, 1/9, 0)", "equivalent_wavevectors": 4, "frequency_cm-1": 30, "speed_km_per_s": 3.7, "lifetime_ps": 73, "percent_of_heat": 2.6}, {"branch": 2, "at": "q = (1/9, 0, 1/5)", "equivalent_wavevectors": 8, "frequency_cm-1": 34, "speed_km_per_s": 3.7, "lifetime_ps": 37, "percent_of_heat": 2.6}, {"branch": 1, "at": "q = (1/9, 0, 1/5)", "equivalent_wavevectors": 8, "frequency_cm-1": 28, "speed_km_per_s": 3.0, "lifetime_ps": 54, "percent_of_heat": 2.5}, {"branch": 3, "at": "q = (0, 0, 1/5)", "equivalent_wavevectors": 2, "frequency_cm-1": 34, "speed_km_per_s": 5.8, "lifetime_ps": 58, "percent_of_heat": 2.2}, {"branch": 1, "at": "q = (1/9, 0, 0)", "equivalent_wavevectors": 4, "frequency_cm-1": 24, "speed_km_per_s": 3.3, "lifetime_ps": 51, "percent_of_heat": 1.8}], "heat_capacity_weighted_anharmonic_linewidth_percent_of_frequency": 1.1, "cubic_forces_at_classical_thermal_displacements_percent_of_harmonic": 14, "four_phonon_percent_of_heat_carrying_phonons_scattering": 3, "tunnelling_percent_of_conductivity": 2}, "ground_state": {"method": "r²SCAN", "program": "our DFT code", "energy_above_hull_meV_per_atom": 0, "magnetic_order_without_4f_moments": "none"}, "notes_on_the_results": {"notes": ["The conductivity would be 3% higher without four-phonon scattering, and unchanged in the relaxation-time approximation.", "Our own correction for the longest sound waves, which phono3py's mesh samples poorly, gives 13% of the conductivity.", "The grains' walls are taken to scatter every phonon. The conductivity in grains includes 0.22 W/(m K) of tunnelling, which was calculated again with the walls' scattering added to the modes' widths. The values by axis within one grain include tunnelling.", "By the fitted force constants, the lowest optical mode at Γ is 122 cm⁻¹, moving the atoms mostly perpendicular to c, with 88% of its kinetic energy on Sm; and the lowest mode of the waves that double the cell, at the zone-boundary point q = (0, 0, 1), is 80 cm⁻¹, moving the atoms mostly perpendicular to c, with 74% of its kinetic energy on Sm, 15% on As and 11% on O. A mode can be low because its atoms are heavy, so these shares needn't show which atom is held most loosely.", "A separate calculation of its harmonic spectrum, by frozen waves, found no imaginary mode at its own wavevectors."]}, "run_times": {"this_property": ["Drawing of randomly displaced supercells: 2 s on 4 vCPUs (AMD EPYC).", "Our DFT code, r²SCAN single point, 102 runs: from 5 s (36 atoms, 2×2×2 k-mesh) to 61 s (60 atoms, 12 k-points) on 4 vCPUs, summing to 31 min.", "Our DFT code, r²SCAN single point, 20 runs (60 atoms, 2×2×2 k-mesh): 6 to 15 s each on 16 vCPUs, summing to 3.2 min.", "Our DFT code, r²SCAN DFPT permittivity and Born charges with their ground state (12 atoms, 75 k-points, 144-point k-mesh for the field's response in a reduced basis, 384-point k-mesh for the sum of the electric susceptibility): 3.3 min on 4 vCPUs (Intel Xeon 6975P-C).", "phono3py and FourPhonon, phonon Boltzmann transport with three-phonon scattering and randomly sampled four-phonon processes, after a fit of force constants to given forces (12 atoms, 810 three-phonon q-points): 3.4 min on 16 vCPUs (AMD EPYC).", "Together these used 4.0 vCPU-hours."]}}